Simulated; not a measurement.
{"formula": "SiAs2Te4", "space_group": "R-3m", "property": "orbital make-up of the electronic states", "method": {"name": "r²SCAN+rVV10, with Löwdin's projections of the states", "program": "our DFT code", "known_error": "In our tests on 61 crystals, our DFT code and VASP agreed within 0.05 eV on a centre and 1 point on a share nine times in ten, but another choice of orbitals often changes a share by 10 to 60% of itself, and typically moves a centre by 0.1 eV, or by 0.3 for an early metal's d and 0.7 for a metal's p."}, "notes": ["Our DFT code projects the states on free atoms' orbitals, made orthogonal by Löwdin's method, and our own script averages over energy, so counts and shares are approximate.", "A shell's centre is the mean energy of the middle 80% of its filled states, over all its element's atoms, and its marks are the means around their 10% and 90% points. Its count includes its share of the bonds, so a formally empty shell has one too.", "Energies are from the Fermi level, and states are counted down to −17 eV. A shell may have gaps between its marks, so its centre is a mean and needn't be a level. Weight in a distant band can pull a mark far out, and the centre too.", "Densities of states are of both spins, and are converged to about 5%, except beside narrow peaks and in dips. Those at the Fermi level are averaged over about 0.1 eV, so beside a steep edge they take in its tail.", "The rest of the states lies in shells that aren't named, such as most elements' outer s, or in no orbital, as between the atoms.", "These states are calculated without spin–orbit coupling, which would split Te 5p."], "caution": "The crystal's structure or ground state is in some doubt; see the notes after the results.", "structure": {"cell": {"a": 4.058, "c": 39.458}, "sites": [["Si", "3a", 0, 0, 0], ["As", "6c", 0, 0, 0.4227], ["Te", "6c", 0, 0, 0.1294], ["Te", "6c", 0, 0, 0.2918]], "relaxed_in": "r²SCAN+rVV10", "starting_structure": "a calculated one from the Alexandria database"}, "values": {"filled_shells": {"Si 3p": {"electrons_per_atom": 2.3, "centre_eV": -4.7, "lower_mark_eV": null, "upper_mark_eV": -2.1}, "As 4s": {"electrons_per_atom": 1.9, "centre_eV": -11.23, "lower_mark_eV": -14.1, "upper_mark_eV": -3.8}, "As 4p": {"electrons_per_atom": 3.1, "centre_eV": -4.54, "lower_mark_eV": -9.7, "upper_mark_eV": -2.2}, "Te 5s": {"electrons_per_atom": 1.8, "centre_eV": -11.75, "lower_mark_eV": -13.8, "upper_mark_eV": -7.0}, "Te 5p": {"electrons_per_atom": 4.1, "centre_eV": -3.47, "lower_mark_eV": -7.4, "upper_mark_eV": -1.1}}, "states_at_the_fermi_level_per_eV_per_atom": 0.033, "mean_states_per_eV_per_atom_in_ranges_from_the_fermi_level": {"−1.5 to 0 eV": 0.35, "−0.3 to 0 eV": 0.076, "0 to 0.3 eV": 0.17, "0 to 1.5 eV": 0.59}, "shares_at_the_fermi_level_percent": {"Te 5p": 39, "As 4p": 32, "Si 3p": 17, "Te 5s": 4, "As 4s": 1, "the rest": 7}, "states_at_the_fermi_level_per_eV_per_atom_of_its_element": {"Si 3p": 0.038, "As 4s": 0.001, "As 4p": 0.037, "Te 5s": 0.002, "Te 5p": 0.023}}, "ground_state": {"method": "r²SCAN+rVV10", "program": "our DFT code", "energy_above_hull_meV_per_atom": 113, "magnetic_order": "none"}, "notes_on_the_results": {"notes": ["Part of Si 3p lies far down, among the s bands, which pull its lower mark down to −11.8 eV, so that isn't given as a value.", "Within 1.5 eV of the Fermi level the density of states, per eV and atom and averaged over about 0.1 eV, is highest (0.79) at +0.90 eV. Within 1.5 eV of the Fermi level it is lowest (0.020) at −0.05 eV.", "The remaining notes are on the crystal's structure and ground state.", "The ground state's bands, in r²SCAN+rVV10, touch or overlap only slightly, and that functional can close a real gap."]}, "run_times": {"this_property": ["Our DFT code, r²SCAN+rVV10 single point with density of states (7 atoms, 8×8×8 k-mesh, 19×19×19 k-mesh for the density of states): 29 s on 16 vCPUs (AMD EPYC)."]}}